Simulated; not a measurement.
{"title": "Cl₂ breaking the last Ge–Ge back bond of (*Ge)GeCl₃, on Ge(111), with one H on each top Ge atom (after 2 HCl)", "sort": "cleavage of the last back bond", "process": "chemical etching, by neutral molecules or atoms in a vacuum, with no ions, light or solvent", "equation": "(*Ge)GeCl₃ + Cl₂(g) → *GeCl + GeCl₄(g)", "notation": "A star marks an atom that is bound to the rest of the solid, a dot a dangling bond, and (g) one molecule or atom in the gas.", "surface": "Ge(111), with one H on each top Ge atom. On the reacting Ge atom, Cl took the place of H. The surface had already been through (*Ge)₃GeCl + HCl(g) → (*Ge)₂GeCl₂ + *GeH. Then came (*Ge)₂GeCl₂ + HCl(g) → (*Ge)GeCl₃ + *GeH. Each earlier step gave the lowest such product that a search found, whatever its barrier.", "molecules": ["Cl₂, chlorine"], "series": [{"series": "A molecule breaks one of a surface atom's bonds (the proton's relay: none; the surface: Ge(111), with one H on each top Ge atom; the site: 1; the bond: to *Ge (a back bond); the atom's end groups: Cl₃; the atom's bonds to the solid: 1; the earlier steps: 2 × HCl)", "what_changes": "the etchant", "here": "Cl₂"}, {"series": "A molecule breaks one of a surface atom's bonds (the etchant: Cl₂; the proton's relay: none; the atom's end groups: Cl₃; the atom's bonds to the solid: 1; the earlier steps: 2 × HCl; the kind of bond: one to the solid)", "what_changes": "the surface and its site", "here": "Ge(111), with one H on each top Ge atom; site 1; (*Ge)GeCl₃; bond to *Ge (a back bond)"}, {"series": "A molecule breaks one of a surface atom's bonds (the etchant: Cl₂; the proton's relay: none; the surface: Ge(111), with one H on each top Ge atom; the site: 1; the atom's end groups at first: Cl; the kind of bond: one to the solid; the earlier steps' gas: HCl)", "what_changes": "the number of earlier steps on that atom", "here": "2, (*Ge)GeCl₃, bond to *Ge (a back bond)"}, {"series": "A molecule breaks one of a surface atom's bonds (the etchant: X₂; the proton's relay: none; the surface: Ge(111), with one H on each top Ge atom; the site: 1; the bond: to *Ge (a back bond); the atom's end groups: X₃; the atom's bonds to the solid: 1; the earlier steps: 2 × HX)", "what_changes": "the halogen X", "here": "Cl"}], "method": {"slab": "The slab was cut from the bulk crystal, with 3 bilayers and an H-capped back. The lowest bilayer and its H are held. For this record DFT relaxed all but the 27 held atoms of the slab's 76 (Ge₅₄H₁₉Cl₃), in a periodic cell of 12.00 by 12.00 Å at 120° (1.25 nm²) that is 25 Å high. The cell's sides and the held atoms' places were set beforehand, with our DFT code, another plane-wave PAW code.", "dft": "Plane-wave PAW DFT in VASP 6.6.1, with a cutoff of 500 eV, a 2×2 mesh of k-points shifted from Γ by 0.5 and 0.5 of a step, Gaussian smearing of 0.01 eV and a dipole correction. Each gas is one molecule in a box, at the same cutoff. The PAW datasets are VASP's Cl_h, Ge_GW, Ge_d and H_GW, whose projectors are applied in real space on slabs. Of an element's two, the one with the d shell as valence is for its atoms in the bonds that the search named, those that leave, those bound to N, O or F before the step, and a gas's. Structures were converged on r²SCAN+rVV10's own forces, to 0.03 eV/Å unless a doubt says otherwise, by our optimiser, in which a learned potential only chooses the next point. Each energy is then a single point from a fresh start, with its total moment held at a whole number. Where a closed shell on a slab had orbitals that polarise easily, or a narrow gap, a start with opposed moments was tried too, and a triplet if that won, if the gap was narrow or, in r²SCAN+rVV10, if one atom had filled and empty levels close together. A molecule with a small gap was tried at other total moments. Other methods began from r²SCAN+rVV10's moments, and on a slab kept an open shell's total. The lowest state is given, and that search can miss a lower one. The values in HSE06-D3(BJ), rev-vdW-DF2 and RPBE are such single points on r²SCAN+rVV10's structures, and not those methods' own minima or saddles. RPBE has no dispersion term, so can put a state that dispersion binds, as it does a large adsorbed molecule, far too high. Short launches in RPBE start each run, seed its spins, and print the charges of r²SCAN+rVV10's orbitals, which they then hold still. Their energies and forces, of which VASP can warn, aren't used. HSE06's exact exchange is on VASP's coarser grid (PRECFOCK = Fast), which by an estimate puts about 1% of such cases off by 0.02 to 0.05 eV, or over 10% of a small value.", "search": "Paths were searched with the potential PET-MAD (PET-MAD-S 1.6, learned from r²SCAN without spin), with D3(BJ) added. From 1 choice of reacting atoms it relaxed 80 poses with the bonds half made, tried to climb from 9 of them to saddles, and drove the bonds from 26 other starts, and found 0 paths. A path, or another reaction altogether, may exist. Beside those counts, a second search from 29 new starts, with another learned potential, offered DFT no further path. Paths that begin after some other reaction were refused. The lowest product was also sought by a second search, from new starts. A further try sought open lines along which to lead the etchant to the bond, but none looked promising in PET-MAD, so DFT followed none.", "zero_point_terms": "They are harmonic, from the vibrations of 12 atoms at and around the reacting bonds, with all the others held. DFT's are from central differences of 0.03 Å, which soften the turning of an X–H, so that a free H₂'s or HF's reads up to about 200i cm⁻¹. "}, "known_errors": ["Where 17 saddles from the same search were set against experiments, mostly for small molecules on silicon and metals, r²SCAN+rVV10's energy from the gas was off by 0.38 eV on average (70% of their mean size), and too low in 16. Against seven measured activation energies of eliminations from silanes, halodisilanes and germanes in the gas, r²SCAN+rVV10 with zero-point terms was off by 0.18 eV on average (8%), and missed our mark on the changes between like reactions (0.28 eV off, or about 100% of their mean size). On those molecules ωB97M-V (7%) and CCSD(T) (5%) met our marks. The highest step of one atom's removal didn't predict the measured activation energies of eight whole etches of Si and SiO₂, and missed our mark. Three of those, all by halogens or their atoms, had a stage for which no path to a stable product was found, and the other five were off by 0.8 eV on average (about 80%). These checks, and any counts of repeated searches, are from calculations in our DFT code, another code. The quickest 26 of 28 steps that were searched afresh in both codes had the same sort of outcome, though in one a search found only a part of the path. Their r²SCAN+rVV10 barriers and other energies differed by a mean 0.018 eV (under 2%), and by at most 0.05 eV but for two reaction energies (0.13 and 0.28 eV), whose searches probably found different products. The other 2 weren't compared.", "In a random 44 steps with a whole barrier, a harder search from another seed moved that by a mean 0.04 eV (3%), and lowered no highest saddle by over 0.05 eV, but in two it found only a barrier 0.3 or 0.5 eV (5 or 48%) higher. Of eight with a partial or stray path, it lowered one by 1.05 eV (75% of those barriers' mean). Of 11 with no barrier, it gave a saddle in one. ", "Energies are electronic ones, extrapolated to no smearing, with no zero-point, thermal or entropy terms and no spin–orbit coupling. They hold for this slab and coverage, and the slab's size wasn't varied for this case.", "A surface that earlier steps prepared may not be in its lowest form. ", "The earlier steps leave the group in a pit, where its neighbours' new atoms can press on it, and its leaving relieves that strain. "], "doubts": ["In this step both of the molecule's halves form new bonds. A step in which one atom is taken and the rest escapes as a radical wasn't searched, and may be easier."], "reacting_bonds": {"mechanism_searched": "The reacting Ge atom gains Cl, and the Ge atom from which it parts gains Cl.", "where_the_product's_search_began": "directly", "bonds_to_form": ["Ge46–Cl77", "Ge39–Cl78"], "bonds_to_break": ["Cl77–Cl78", "Ge46–Ge39"]}, "outcome": "No path for this step was found, so the barrier is unknown. The search ended thus: “The search with the potential found no path.” The product is the lowest that a separate search with the potential found, relaxed by DFT.", "values": [{"quantity": "barrier", "definition": "No path was found.", "eV": null}, {"quantity": "reaction energy", "definition": "The energy of the products apart less that of the reactants apart. It's negative where the step releases energy.", "eV": {"r²SCAN+rVV10": -2.44, "HSE06-D3(BJ)": -2.2, "rev-vdW-DF2": -2.07, "RPBE": -2.71}, "agreement": "The slab's 3 methods with dispersion agree on the sign, and span 0.37 eV, or 15% of r²SCAN+rVV10's value. RPBE, without dispersion, has the same sign as r²SCAN+rVV10.", "zero_point_term_to_add_eV": {"r²SCAN+rVV10": 0.02}}], "states": {"about": "All of these are r²SCAN+rVV10's, unless a key names another method. An atom's number is its place in the cell, and a bonded neighbour is any atom within about 1.3 times the sum of the covalent radii, which at a saddle can be a mere contact. Stiff vibrations are the harmonic ones above 1300 cm⁻¹, of the atoms around the reacting bonds alone. A slab's gap and edges are those of the whole thin slab at its k-points, surface states and underside included, so they aren't the material's own. Those points omit Γ, so they can overstate even the slab's gap, and serve only to compare states. Where a molecule has no bound empty level, its LUMO is a state of its box. The dipole is the whole cell's, and is positive where its positive end is on top. Bader's charges are left out where their basins were doubtful, and on a slab with covalent bonds between like atoms, where their signs can mislead. Hirshfeld's are on another scale, and are usually several times smaller. ", "in_order": [{"state": "the surface before the step", "is": "a minimum", "lengths_Å": {"Ge46–Ge39": 2.63}, "stiff_vibrations_per_cm": [2121, 2123], "bonded_neighbours_Å": {"Ge39": "Ge48 2.45, Ge54 2.45, Ge30 2.59, Ge46 2.63", "Ge46": "Cl72 2.18, Cl73 2.18, Cl75 2.19, Ge39 2.63"}, "hirshfeld_charges_e": {"Ge39": 0.06, "Ge46": 0.29}, "gap_eV": {"r²SCAN+rVV10": 1.04, "HSE06-D3(BJ)": 1.43}, "band_edges_from_the_vacuum_eV": {"r²SCAN+rVV10": {"highest_filled": -5.42, "lowest_empty": -4.38}, "HSE06-D3(BJ)": {"highest_filled": -5.59, "lowest_empty": -4.16}}, "dipole_e_Å": -0.47}, {"state": "the arriving gas", "is": "a molecule of Cl₂", "lengths_Å": {"Cl77–Cl78": 1.99}, "bonded_neighbours_Å": {"Cl77": "Cl78 1.99", "Cl78": "Cl77 1.99"}, "hirshfeld_charges_e": {"Cl77": 0.0, "Cl78": 0.0}, "homo_lumo_gap_eV": {"r²SCAN+rVV10": 3.5, "HSE06-D3(BJ)": 4.8}}, {"state": "the surface after the step", "is": "a minimum", "lengths_Å": {"Ge39–Cl78": 2.26}, "stiff_vibrations_per_cm": [2085, 2088], "bonded_neighbours_Å": {"Ge39": "Cl78 2.26, Ge48 2.42, Ge54 2.42, Ge30 2.56", "Cl78": "Ge39 2.26"}, "hirshfeld_charges_e": {"Ge39": 0.12, "Cl78": -0.12}, "gap_eV": {"r²SCAN+rVV10": 1.52, "HSE06-D3(BJ)": 1.89}, "band_edges_from_the_vacuum_eV": {"r²SCAN+rVV10": {"highest_filled": -4.96, "lowest_empty": -3.44}, "HSE06-D3(BJ)": {"highest_filled": -5.14, "lowest_empty": -3.25}}, "dipole_e_Å": -0.15}, {"state": "the leaving gas", "is": "a molecule of GeCl₄", "lengths_Å": {"Ge46–Cl77": 2.11}, "bonded_neighbours_Å": {"Ge46": "Cl77 2.11, Cl75 2.11, Cl72 2.11, Cl73 2.11", "Cl77": "Ge46 2.11"}, "hirshfeld_charges_e": {"Ge46": 0.41, "Cl77": -0.1}, "homo_lumo_gap_eV": {"r²SCAN+rVV10": 5.28, "HSE06-D3(BJ)": 6.34}}]}, "structures": {"about": "Positions in Å of the reacting groups and the atoms that hold them, with the vacuum along +z. The minima and saddles are r²SCAN+rVV10's. The slab is periodic in its plane, so two bonded atoms may be printed a cell apart.", "the surface before the step": "Ge30 4.00 4.71 11.79; Ge39 4.01 4.48 14.37; Ge46 4.00 6.00 16.51; Ge48 6.08 3.30 14.90; Ge54 1.93 3.31 14.90; Cl72 2.28 5.47 17.74; Cl73 5.71 5.45 17.74; Cl75 4.02 8.17 16.88", "the surface after the step": "Ge30 4.00 4.71 11.76; Ge39 4.01 4.34 14.30; Ge48 6.10 3.29 14.89; Ge54 1.91 3.29 14.89; Cl78 4.01 5.72 16.09"}, "run_times": ["r²SCAN+rVV10 relaxation in VASP, with the learned potential PET-MAD choosing the steps (72 atoms): 1,127 s on 16 vCPUs (AMD EPYC).", "r²SCAN+rVV10 single point in VASP, after a rough start in RPBE, 20 runs (72 to 78 atoms): 245 to 4,737 s each on 32 vCPUs (AMD EPYC, Intel Xeon).", "search for the lowest product with the learned potential PET-MAD and D3(BJ), 3 runs (74 to 78 atoms): 135 to 180 s each on 16 vCPUs (AMD EPYC, Intel Xeon).", "r²SCAN+rVV10 relaxation in VASP, with the learned potential PET-MAD choosing the steps, 13 runs (72 to 78 atoms): 380 to 1,230 s each on 32 vCPUs (AMD EPYC, Intel Xeon).", "r²SCAN+rVV10 relaxation of a molecule in VASP, with the learned potential PET-MAD choosing the steps, 4 runs (2 to 5 atoms): 57 to 128 s each on 8 vCPUs (AMD EPYC).", "r²SCAN+rVV10 single point of a molecule in VASP, after a rough start in RPBE, 4 runs (2 to 5 atoms): 91 to 135 s each on 8 vCPUs (AMD EPYC, Intel Xeon).", "relaxations with the learned potential PET-MAD and D3(BJ) (76 atoms): 138 s on 8 vCPUs (AMD EPYC).", "search for the step's paths with the learned potential PET-MAD and D3(BJ), 2 runs (78 atoms): 1,154 to 4,125 s each on 16 vCPUs (AMD EPYC, Intel Xeon).", "starts for a second search with the learned potential PET-MAD and D3(BJ), 2 runs (78 atoms): 188 to 218 s each on 8 vCPUs (AMD EPYC).", "searches for saddles and their ends with a learned potential, and not DFT, 2 runs (78 atoms): 24 to 146 s each on one shared H100.", "first guesses at the step's saddles with the learned potential PET-MAD and D3(BJ) (78 atoms): 150 s on 16 vCPUs (Intel Xeon).", "relaxations with a learned potential, and not DFT (73 atoms): 14 s on one shared H100.", "checks of the proposed structures with the learned potential PET-MAD and D3(BJ) (78 atoms): 30 s on 8 vCPUs (AMD EPYC).", "rev-vdW-DF2 single point of a molecule in VASP, after a rough start in RPBE, 2 runs (2 to 5 atoms): 57 to 137 s each on 8 vCPUs (AMD EPYC).", "RPBE single point of a molecule in VASP, after a rough start in RPBE, 2 runs (2 to 5 atoms): 28 to 50 s each on 8 vCPUs (AMD EPYC).", "HSE06-D3(BJ) single point of a molecule in VASP, after a rough start in RPBE, 2 runs (2 to 5 atoms): 31 to 61 s each on 8 vCPUs (AMD EPYC).", "rev-vdW-DF2 single point in VASP, after a rough start in RPBE, 5 runs (73 to 78 atoms): 271 to 1,074 s each on 16 vCPUs (AMD EPYC, Intel Xeon).", "RPBE single point in VASP, after a rough start in RPBE, 5 runs (73 to 78 atoms): 151 to 721 s each on 16 vCPUs (AMD EPYC, Intel Xeon).", "HSE06-D3(BJ) single point in VASP, after a rough start in RPBE, 6 runs (73 to 78 atoms): 653 to 10,802 s each on 32 vCPUs (AMD EPYC, Intel Xeon).", "r²SCAN+rVV10 force constants by finite differences in VASP, 6 runs (73 to 78 atoms): 4,315 to 16,332 s each on 32 vCPUs (AMD EPYC, Intel Xeon).", "r²SCAN+rVV10 force constants by finite differences in VASP, 2 runs (2 to 5 atoms): 271 to 1,551 s each on 8 vCPUs (AMD EPYC).", "r²SCAN+rVV10 search for saddles and their ends in VASP, with the learned potential PET-MAD choosing the steps, 2 runs (78 atoms): 8,581 to 24,993 s each on 32 vCPUs (AMD EPYC, Intel Xeon).", "rev-vdW-DF2 single point in VASP, after a rough start in RPBE (78 atoms): 1,654 s on 32 vCPUs (Intel Xeon).", "RPBE single point in VASP, after a rough start in RPBE (78 atoms): 1,142 s on 32 vCPUs (Intel Xeon).", "search for open lines to the bond with the learned potential PET-MAD and D3(BJ) (78 atoms): 422 s on 16 vCPUs (AMD EPYC)."]}